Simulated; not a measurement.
{"formula": "Ba2CuF6", "space_group": "I4/mmm", "property": "surface energy and band edges", "of": {"face": "(1 0 5)", "terminations": ["CuF, with BaF at 0.61 Å beneath it as cut", "BaF, with F at 0.38 Å beneath it as cut"]}, "method": {"name": "r²SCAN on a slab", "program": "dft"}, "notes": ["The cut breaks 25.8 Ba–F (2.61 to 3.09 Å) and 3.7 Cu–F (1.85 to 2.09 Å) bonds per nm², for the two new faces together.", "The slab's two sides differ, so its energy and stress are their means, and any pair of numbers is in the order of the terminations.", "The slab is bare and stoichiometric. A learned potential (PET-OMat) chose its cut.", "The remaining notes are on the crystal's structure and ground state.", "A measured crystal that otherwise matches it is reported with a distortion to a lower symmetry, which the calculated one lacks.", "A real form can lie above another if it is made at high pressure or temperature. DFT can also misrank two forms, as r²SCAN puts rutile above anatase, and hcp Co above bcc.", "r²SCAN can choose the wrong magnetic order, or give one to a crystal that really has none."], "caution": "Some of these results are doubtful; see the notes after them.", "structure": {"cell": {"a": 4.181, "c": 15.354}, "sites": [["Ba", "4e", 0, 0, 0.352], ["Cu", "2a", 0, 0, 0], ["F", "4c", 0, 0.5, 0], ["F", "4d", 0, 0.5, 0.25], ["F", "4e", 0, 0, 0.1206]], "relaxed_in": "r²SCAN", "starting_structure": "a calculated one from the Materials Project", "slab": {"atoms": 90, "thickness_A": 24.7, "surface_cell": {"a": 4.19, "b": 13.12, "gamma": 80.8}}}, "values": {"mean_surface_energy_J_per_m2": null, "ionisation_energy_eV": null, "electron_affinity_eV": null}, "ground_state": {"method": "r²SCAN", "program": "dft", "energy_above_hull_meV_per_atom": 12, "magnetic_order": "antiferromagnetic"}, "notes_on_the_results": {"notes": ["As cut, the slab has an electric field inside, from a polar cut or from charge that passes between its sides, and it wasn't relaxed. Another termination of this face needn't have one. Such a field tilts a slab's levels, and makes its energy depend on its thickness. So its figures are unreliable, and none is given as a value.", "The remaining notes are on the crystal's structure and ground state.", "The crystal lies 12 meV per atom above another structure of this formula, a measured one (COD 7221242) in space group Cmce.", "Without a U, the gap in r²SCAN of a compound with moments on an open d shell can be several times too narrow."], "on_the_method": {"known_error": "None applies, since it gives no value."}}, "run_times": {"this_property": ["The learned potential PET-OMat, first guess at the structure, which DFT may not use (18 atoms): 8 s on 4 vCPUs (AMD EPYC).", "The learned potential PET-OMat, screening and relaxations of candidate slabs, 8 runs: from 10 s (at most 96 atoms) to 5.3 min (at most 96 atoms, 10 faces) on 16 vCPUs, summing to 18 min.", "r²SCAN single point, 17 runs (spin-polarised): from 28 s (18 atoms, 147 k-points) to 17 min (216 atoms, 8 k-points, cell with vacuum) on 16 vCPUs, summing to 92 min.", "r²SCAN single point, 4 runs (spin-polarised, cell with vacuum): from 10 min (216 atoms, 8 k-points) to 33 min (216 atoms, 21 k-points) on 32 vCPUs, summing to 80 min.", "r²SCAN relaxation in a fixed cell, 6 runs (spin-polarised, cell with vacuum): from 68 s (36 atoms, 18 k-points, 5 steps) to 8.2 min (108 atoms, 15 k-points, 7 steps) on 16 vCPUs (AMD EPYC), summing to 25 min.", "r²SCAN relaxation in a fixed cell, 2 runs (spin-polarised, cell with vacuum, 8 steps): 7.3 min (216 atoms, 3 k-points) and 9.8 min (162 atoms, 15 k-points) on 32 vCPUs (AMD EPYC).", "HSE06 single point with band energies (18 atoms, 36 k-points, bands at 1 k-point, spin-polarised): 60 s on 16 vCPUs (AMD EPYC).", "r²SCAN single point with band energies (18 atoms, 36 k-points, bands at 1 k-point, spin-polarised): 20 s on 4 vCPUs (AMD EPYC).", "r²SCAN single point with band energies, 2 runs (spin-polarised): 15 s (18 atoms, 80 k-points, bands at 1 k-point) and 22 min (162 atoms, 28 k-points, bands at 17 k-points, cell with vacuum) on 16 vCPUs (AMD EPYC).", "r²SCAN single point with band energies (216 atoms, 8 k-points, bands at 11 k-points, spin-polarised, cell with vacuum): 21 min on 32 vCPUs (Intel Xeon).", "HSE06 single point (36 atoms, 15 k-points, spin-polarised, cell with vacuum): 3.7 min on 16 vCPUs (AMD EPYC).", "HSE06 single point (108 atoms, 6 k-points, spin-polarised, cell with vacuum): 11 min on 32 vCPUs (AMD EPYC).", "Together these used 112 vCPU-hours.", "These runs were for 6 cuts of its faces together."]}}